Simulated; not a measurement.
{"formula": "Pb4ZrTi3O12", "space_group": "I4mm", "property": "point defect", "of": {"defect": "Cr on Zr's site"}, "method": {"name": "HSE06 supercell at one k-point, with the atoms held where r²SCAN left them after a search in PBEsol, and corrected for its size", "program": "VASP 6.6.1, with our DFT code for the band gap and the permittivities, and pydefect 0.10.1 for the correction", "known_error": "Twelve levels of V to Ni in five semiconductors, none an oxide or halide, lay 0.2 eV too near the valence band on average and up to 0.75."}, "notes": ["Charges from +2 to −2 were calculated, in a supercell of 80 atoms whose images lie 11.1 Å apart. There, at one mean-value k-point, away from Γ, VASP relaxed 31 defect structures with PBEsol, and then, with r²SCAN, the best at each charge that the defect held. A relaxation stops, often at its first step in the second functional, once it is predicted to gain under 4 meV more in the first or 8 meV in the second, and that gain is counted. One that runs out of steps may have up to 50 meV left. The size correction (after Kumagai and Oba) uses a static permittivity of 20 to 99 by axis.", "Only the nearest neighbours are listed, so longer bonds may be left out.", "In such a compound of Pb and Ti, HSE06's gap may be too wide as well as too narrow, and the levels' depths err with it.", "The remaining notes are on the crystal's structure and ground state.", "The gap in r²SCAN is typically 20 to 30% too narrow, by our tests."], "caution": "Some of these results are doubtful; see the notes after them.", "values": {"host_band_gap_eV": 3.33, "stable_charges": [1, 0, -1], "transition_levels": [{"charges": "+1/0", "above_valence_band_eV": 0.52, "below_conduction_band_eV": 2.81}, {"charges": "0/-1", "above_valence_band_eV": 0.87, "below_conduction_band_eV": 2.46}]}, "structure": {"cell": {"a": 7.869, "c": 8.669}, "sites": [["Pb", "8c", 0.241, 0.241, 0], ["Zr", "2a", 0, 0, 0.2853], ["Ti", "2a", 0, 0, 0.7703], ["Ti", "4b", 0, 0.5, 0.2744], ["O", "2a", 0, 0, 0.0594], ["O", "2a", 0, 0, 0.5675], ["O", "4b", 0, 0.5, 0.0734], ["O", "8d", 0.2482, 0, 0.8185], ["O", "8d", 0.2601, 0, 0.3261]], "relaxed_in": "r²SCAN", "starting_structure": "an ordered model of a disordered alloy, made by putting other elements into a structure from the Materials Project or the Crystallography Open Database and relaxing it with the learned potential PET-OMat"}, "ground_state": {"method": "r²SCAN", "program": "our DFT code", "energy_above_hull_meV_per_atom": 17, "magnetic_order": "none"}, "notes_on_the_results": {"notes": ["VASP then ran HSE06 on four of the defect's structures and on the perfect cell, with the atoms held. Those are the states that were stable in r²SCAN or might become so, and the hybrid hasn't tested any other charge. The valence-band top is the perfect cell's highest level, moved by r²SCAN's step from its k-point to the true top, and the gap of 3.3 eV is HSE06's by our DFT code. These values leave out spin–orbit coupling, which narrows the ground state's gap by 0.02 eV.", "As the Fermi level rises through the gap, the defect's charge goes from +1 to 0, then −1. (+1/0) lies 0.52 eV above the valence-band top and 2.81 eV below the conduction-band bottom. (0/−1) lies 0.87 eV above the valence-band top and 2.46 eV below the conduction-band bottom.", "Counting from the valence-band top, the study from r²SCAN's energies, in the same gap, has (+2/+1) at 0.36 eV; (+1/0) at 0.94 eV; (0/−1) at 1.19 eV.", "At a charge of +1, with one unpaired electron and 83% of the atoms' spin on one Cr, it has 5 O at 1.63 to 1.90 Å, where Zr had 5 O at 1.96 to 2.08 Å. At a charge of 0, with two unpaired electrons and 92% of the atoms' spin on one Cr, it has 5 O at 1.72 to 1.99 Å, where Zr had 5 O at 1.96 to 2.08 Å. At a charge of −1, with three unpaired electrons and 98% of the atoms' spin on one Cr, it has 6 O at 1.91 to 2.30 Å, where Zr had 6 O at 1.96 to 2.45 Å.", "At a charge of +1, HSE06 leaves a force of 1.5 eV/Å, net of any in the perfect cell, on an atom, so that state might gain up to some tenths of an eV by relaxing.", "At a charge of 0 and −2 at least one starting structure didn't settle, or rearranged the whole cell, and is left out. Where Cr has a partly filled d or f shell, its levels are less sure, since its structures and spins are r²SCAN's, and a hybrid too can misplace such a shell."]}, "run_times": {"this_property": ["Our DFT code, r²SCAN single point (20 atoms, 32 k-points): 10 s on 4 vCPUs (AMD EPYC).", "Our DFT code, HSE06 single point (20 atoms, 32 k-points): 41 s on 16 vCPUs (AMD EPYC).", "Our DFT code, r²SCAN single point with band energies (20 atoms, 4×4×4 k-mesh, bands at 4 k-points): 15 s on 4 vCPUs (AMD EPYC).", "Our DFT code, r²SCAN DFPT Γ-point phonons, permittivity and Born charges with their ground state (20 atoms, 75 k-points, 75-point k-mesh for the density and further k-points of its own for the field's response): 69 s on 16 vCPUs (AMD EPYC).", "Our DFT code, r²SCAN DFPT Γ-point phonons with their ground state (20 atoms, 6×6×6 k-mesh): 2.3 min on 16 vCPUs (AMD EPYC).", "pydefect, finite-size charge corrections, 23 runs: 2 to 4 s each on 4 vCPUs, summing to 59 s.", "Its runs, timed or not, include those on the perfect crystal, and the semilocal search for the defect's structures."]}}